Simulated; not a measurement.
{"formula": "C12H12CuN2O6", "space_group": "Cc", "property": "effective masses", "method": {"name": "r²SCAN+rVV10 without spin–orbit coupling or phonons, as the bare bands' conductivity masses, averaged over each edge's carriers at 300 K", "program": "The DFT code and BoltzTraP2 26.3.1", "known_error": "We have no test on magnets or on bands as narrow as its electrons' and holes', whose masses depend strongly on the functional, and whose real carriers often hop as small polarons."}, "notes": ["A carrier's mass is the harmonic mean over directions.", "The distance to the next band is the least at one k-point, among the states within 0.1 eV of the edge.", "The moments are held in their order, which a real crystal may have lost at 300 K. Another order, even of nearly the same energy, can halve or double a heavy mass.", "Values are capped at 50 mₑ. A heavier mass is only rough, and the interpolation's noise can make it far too light.", "Coordinates of k are in the reciprocal axes of the conventional cell.", "The remaining notes are on the crystal's structure and ground state.", "r²SCAN binds monovalent Cu in oxides too weakly against divalent Cu and the metal, by about 0.1 eV for each Cu atom in our test against measurement. So it makes Cu₂O unstable against CuO and Cu, though the real one is stable.", "Without a U, the gap in r²SCAN+rVV10 of a compound with moments on an open d shell can be several times too narrow.", "r²SCAN+rVV10 can choose the wrong magnetic order, or give one to a crystal that really has none."], "caution": "Some of these results are doubtful; see the notes after them.", "values": {"electron_mass_mₑ": "over 50", "electron_masses_by_direction_mₑ": {"along a": 35, "normal to the ab plane": "over 50", "along b": "over 50"}, "electron_density_of_states_mass_mₑ": 15, "effective_density_of_conduction_states_at_300_K_per_cm3": 1.4e+21, "conduction_bottom_at": "zone-boundary point k = (0.5, 0.5, 0)", "distance_to_the_next_conduction_band_of_its_spin_eV": 0.68, "hole_mass_mₑ": "over 50", "hole_masses_by_direction_mₑ": {"along a": 19, "along b": "over 50", "normal to the ab plane": "over 50"}, "hole_density_of_states_mass_mₑ": 13, "effective_density_of_valence_states_at_300_K_per_cm3": 1.2e+21, "valence_top_at": "zone-boundary point k = (0, 1, 0)", "distance_to_the_next_valence_band_of_its_spin_eV": 0.31}, "structure": {"cell": {"a": 4.819, "b": 25.179, "c": 10.649, "beta": 96.13}, "sites": [["N", "4a", 0, 0.0564, 0], ["N", "4a", 0.1851, 0.3246, 0.2805], ["H", "4a", 0.0426, 0.463, 0.7205], ["H", "4a", 0.2049, 0.3669, 0.784], ["H", "4a", 0.1995, 0.4983, 0.4351], ["H", "4a", 0.2347, 0.2755, 0.8062], ["H", "4a", 0.2943, 0.1363, 0.5688], ["H", "4a", 0.2994, 0.2522, 0.0278], ["H", "4a", 0.3233, 0.105, 0.0742], ["H", "4a", 0.422, 0.1362, 0.4413], ["H", "4a", 0.4071, 0.3731, 0.9067], ["H", "4a", 0.3855, 0.4303, 0.0806], ["H", "4a", 0.405, 0.1908, 0.9094], ["H", "4a", 0.4477, 0.335, 0.1427], ["Cu", "4a", 0.3384, 0.3859, 0.3845], ["C", "4a", 0.0059, 0.2314, 0.1588], ["C", "4a", 0.2079, 0.263, 0.1124], ["C", "4a", 0.2304, 0.0223, 0.662], ["C", "4a", 0.232, 0.0659, 0.0785], ["C", "4a", 0.2916, 0.3093, 0.1756], ["C", "4a", 0.3525, 0.0666, 0.7452], ["C", "4a", 0.354, 0.0276, 0.1599], ["C", "4a", 0.3825, 0.4919, 0.5011], ["C", "4a", 0.3954, 0.2523, 0.7681], ["C", "4a", 0.3984, 0.3179, 0.59], ["C", "4a", 0.4892, 0.4683, 0.0815], ["C", "4a", 0.4902, 0.2057, 0.8262], ["O", "4a", 0.0212, 0.1699, 0.9937], ["O", "4a", 0.1073, 0.4392, 0.2882], ["O", "4a", 0.2029, 0.1057, 0.7632], ["O", "4a", 0.1987, 0.3426, 0.6268], ["O", "4a", 0.2169, 0.3812, 0.8698], ["O", "4a", 0.2513, 0.145, 0.4806]], "relaxed_in": "r²SCAN+rVV10", "starting_structure": "a measured one from the Crystallography Open Database"}, "ground_state": {"method": "r²SCAN+rVV10", "program": "dft", "energy_above_hull_meV_per_atom": 203, "magnetic_order": "antiferromagnetic", "kind_of_order_is_decided_in_this_method": false}, "notes_on_the_results": {"notes": ["Electrons, whose edge lies at the zone-boundary point k = (0.5, 0.5, 0): 35.4 mₑ along a, 2100 normal to the ab plane and 8800 along b, with a harmonic mean of 100. Their density-of-states mass, with all bands and valleys, is 14.9 mₑ. At the edge's own wavevector, the next band of its spin lies 0.79 eV higher. Among the states within 0.1 eV of the edge, that vertical distance falls to about 0.68 eV.", "Holes, whose edge lies at the zone-boundary point k = (0, 1, 0): 19.1 mₑ along a, 4000 along b and 13000 normal to the ab plane, with a harmonic mean of 57. Their density-of-states mass, with all bands and valleys, is 13.3 mₑ. At the edge's own wavevector, the next band of its spin lies 0.54 eV lower. Among the states within 0.1 eV of the edge, that vertical distance falls to about 0.31 eV.", "The gap of these bands, 1.85 eV, is well under HSE06's, 4.11, but HSE06 can overstate the gaps of such compounds, so either may be the nearer.", "The remaining notes are on the crystal's structure and ground state.", "Its volume ends 5% smaller than in the measured structure from which it began.", "The magnetic order is undecided, since the lowest states are too close to rank with confidence.", "The gap depends on the order: in r²SCAN+rVV10 and on the same k-points, another state, with a net moment of 1.0 μB per formula unit, has a gap that is 0.07 eV narrower."]}, "run_times": {"this_property": ["r²SCAN+rVV10 single point with band energies, 4 runs (66 atoms, 81 k-points, spin-polarised): from 2.8 min (bands at 40 k-points) to 7.3 min (bands at 320 k-points) on 16 vCPUs (AMD EPYC), summing to 21 min.", "BoltzTraP2, band interpolation and Boltzmann transport (66 atoms, 6 bands, 55 irreducible k-points): 2 s on 4 vCPUs (AMD EPYC).", "Together these used 5.5 vCPU-hours."]}}